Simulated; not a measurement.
{"material": "amorphous InLuO₃ on GaN", "family": "amorphous insulators on GaN and silicon carbide", "design": {"channel": "GaN", "host": "Lu", "guest": "In", "share": 0.5, "nitrogen": 0}, "what": "one periodic stack of amorphous InLuO₃ and GaN(0001), with two interfaces", "formula": "Ga120In23Lu23H18N120O78", "method": "Quenched from the melt with the learned potential PET-MAD, and partly relaxed in r²SCAN with the channel's inner planes held. The barriers use this stack's line-up, HSE06 edges for the channel, and dielectric-dependent PBE0 edges for the vibrating glass. The channel is two mirrored halves, whose backs are capped with hydrogen and face each other across a gap.", "check_against_measurements": {"summary": "Barriers for holes were compared with 18 photoemission values from three groups, mostly of simple oxides on GaN. A change of insulator within one group's values was 0.63 eV off, against 1.03 eV for predicting no change, but among the metal oxides alone it was hardly better than predicting no change. Barriers for electrons failed the same check (1.6 eV off, no better than no change), and oxynitrides, the interface's own dipole and the other properties are unchecked.", "properties": {"barrier for holes": {"bar": "missed, with an error in a change of 0.63 eV, where 0.5 was allowed and predicting no change gives 1.03", "least_change_taken_as_resolved": "0.65 eV"}}, "failed": {"barrier for electrons": "an error in a change of 1.63 eV, against a bar of 0.50 and 1.60 for predicting no change"}}, "known_limit": "Against 12 measured cases on GaN and SiC, ten of this method's conduction edges were within about 0.8 eV, as often high as low. MgO's was about 3 eV too low, and that of an oxide of Al and Ti 1.5 eV too high. So a change in the barrier for electrons between insulators was no better than predicting none.", "caveats": ["By our own rule, a cell is partly crystallised if its cations' strongest Bragg peak is over half a perfect crystal's. Glassy ones have 0.15 to 0.4 of it, and some lie between.", "The hybrid's gaps of these glasses can miss those of real films by about 2 eV either way. Silica's is 9.9 eV against a measured 8.9 (Afanas'ev and Stesmans, 2000), and MgO's barriers on GaN are 2.3 eV for holes and 0.1 for electrons, against a measured 1.2 and 2.8 (Supardan and colleagues, 2019)."], "quench_ps": 13.8, "partly_crystallised": false, "strongest_bragg_peak_of_the_cations": 0.282, "barriers_ev": {"electrons": -0.475, "holes": 0.999}, "r2scan_gap_at_one_k_point_ev": 1.859, "largest_force_left_ev_angstrom": 0.12, "structure_from_learned_potential": {"lattice_angstrom": [[9.567, 5.524, 0.0], [-9.567, 5.524, 0.0], [0.0, 0.0, 46.982]], "sites_fractional": [["Ga", 0.0038, 0.5018, 0.597], ["Ga", 0.1618, 0.8273, 0.5969], ["Ga", 0.002, 0.0032, 0.597], ["Ga", 0.1681, 0.3363, 0.5992], ["Ga", 0.3359, 0.6704, 0.5986], ["Ga", 0.3352, 0.1693, 0.5965], ["Ga", 0.5014, 0.5011, 0.5994], ["Ga", 0.666, 0.835, 0.5966], ["Ga", 0.4983, 0.0039, 0.5966], ["Ga", 0.6773, 0.3438, 0.5975], ["Ga", 0.8326, 0.6705, 0.5958], ["Ga", 0.8392, 0.1723, 0.5969], ["N", 0.1706, 0.6668, 0.5831], ["N", 0.3299, 0.9994, 0.5837], ["N", 0.1684, 0.1711, 0.5843], ["N", 0.3343, 0.5011, 0.5849], ["N", 0.5004, 0.8372, 0.5839], ["N", 0.504, 0.3365, 0.5843], ["N", 0.663, 0.6674, 0.5835], ["N", 0.8343, 0.0016, 0.5838], ["N", 0.6701, 0.171, 0.584], ["N", 0.8402, 0.5071, 0.5828], ["N", 0.9998, 0.8371, 0.5828], ["N", 0.0043, 0.3355, 0.5835], ["Ga", 0.1675, 0.6666, 0.542], ["Ga", 0.3325, 0.9996, 0.542], ["Ga", 0.1668, 0.1677, 0.5423], ["Ga", 0.3334, 0.5, 0.5429], ["Ga", 0.4996, 0.8334, 0.5422], ["Ga", 0.5009, 0.3344, 0.5425], ["Ga", 0.6655, 0.6662, 0.542], ["Ga", 0.8335, 0.0, 0.542], ["Ga", 0.6673, 0.1674, 0.5423], ["Ga", 0.8344, 0.5008, 0.5417], ["Ga", 0.0001, 0.834, 0.5417], ["Ga", 0.0011, 0.3338, 0.542], ["N", 0.0, 0.5, 0.5283], ["N", 0.1667, 0.8333, 0.5283], ["N", 0.0, 0.0, 0.5283], ["N", 0.1667, 0.3333, 0.5283], ["N", 0.3333, 0.6667, 0.5283], ["N", 0.3333, 0.1667, 0.5283], ["N", 0.5, 0.5, 0.5283], ["N", 0.6667, 0.8333, 0.5283], ["N", 0.5, 0.0, 0.5283], ["N", 0.6667, 0.3333, 0.5283], ["N", 0.8333, 0.6667, 0.5283], ["N", 0.8333, 0.1667, 0.5283], ["Ga", 0.0, 0.5, 0.4866], ["Ga", 0.1667, 0.8333, 0.4866], ["Ga", 0.0, 0.0, 0.4866], ["Ga", 0.1667, 0.3333, 0.4866], ["Ga", 0.3333, 0.6667, 0.4866], ["Ga", 0.3333, 0.1667, 0.4866], ["Ga", 0.5, 0.5, 0.4866], ["Ga", 0.6667, 0.8333, 0.4866], ["Ga", 0.5, 0.0, 0.4866], ["Ga", 0.6667, 0.3333, 0.4866], ["Ga", 0.8333, 0.6667, 0.4866], ["Ga", 0.8333, 0.1667, 0.4866], ["N", 0.1667, 0.6667, 0.473], ["N", 0.3333, 1.0, 0.473], ["N", 0.1667, 0.1667, 0.473], ["N", 0.3333, 0.5, 0.473], ["N", 0.5, 0.8333, 0.473], ["N", 0.5, 0.3333, 0.473], ["N", 0.6667, 0.6667, 0.473], ["N", 0.8333, 1.0, 0.473], ["N", 0.6667, 0.1667, 0.473], ["N", 0.8333, 0.5, 0.473], ["N", 0.0, 0.8333, 0.473], ["N", 1.0, 0.3333, 0.473], ["Ga", 0.1667, 0.6667, 0.4314], ["Ga", 0.3333, 1.0, 0.4314], ["Ga", 0.1667, 0.1667, 0.4314], ["Ga", 0.3333, 0.5, 0.4314], ["Ga", 0.5, 0.8333, 0.4314], ["Ga", 0.5, 0.3333, 0.4314], ["Ga", 0.6667, 0.6667, 0.4314], ["Ga", 0.8333, 1.0, 0.4314], ["Ga", 0.6667, 0.1667, 0.4314], ["Ga", 0.8333, 0.5, 0.4314], ["Ga", 0.0, 0.8333, 0.4314], ["Ga", 1.0, 0.3333, 0.4314], ["N", 0.0, 0.5, 0.4177], ["N", 0.1667, 0.8333, 0.4177], ["N", 0.0, 0.0, 0.4177], ["N", 0.1667, 0.3333, 0.4177], ["N", 0.3333, 0.6667, 0.4177], ["N", 0.3333, 0.1667, 0.4177], ["N", 0.5, 0.5, 0.4177], ["N", 0.6667, 0.8333, 0.4177], ["N", 0.5, 0.0, 0.4177], ["N", 0.6667, 0.3333, 0.4177], ["N", 0.8333, 0.6667, 0.4177], ["N", 0.8333, 0.1667, 0.4177], ["Ga", 0.0, 0.5, 0.3761], ["Ga", 0.1667, 0.8333, 0.3761], ["Ga", 0.0, 0.0, 0.3761], ["Ga", 0.1667, 0.3333, 0.3761], ["Ga", 0.3333, 0.6667, 0.3761], ["Ga", 0.3333, 0.1667, 0.3761], ["Ga", 0.5, 0.5, 0.3761], ["Ga", 0.6667, 0.8333, 0.3761], ["Ga", 0.5, 0.0, 0.3761], ["Ga", 0.6667, 0.3333, 0.3761], ["Ga", 0.8333, 0.6667, 0.3761], ["Ga", 0.8333, 0.1667, 0.3761], ["N", 0.1667, 0.6667, 0.3625], ["N", 0.3333, 1.0, 0.3625], ["N", 0.1667, 0.1667, 0.3625], ["N", 0.3333, 0.5, 0.3625], ["N", 0.5, 0.8333, 0.3625], ["N", 0.5, 0.3333, 0.3625], ["N", 0.6667, 0.6667, 0.3625], ["N", 0.8333, 1.0, 0.3625], ["N", 0.6667, 0.1667, 0.3625], ["N", 0.8333, 0.5, 0.3625], ["N", 0.0, 0.8333, 0.3625], ["N", 1.0, 0.3333, 0.3625], ["H", 0.3333, 1.0, 0.3407], ["H", 0.1667, 0.1667, 0.3407], ["H", 0.3333, 0.5, 0.3407], ["H", 0.5, 0.8333, 0.3407], ["H", 0.6667, 0.6667, 0.3407], ["H", 0.6667, 0.1667, 0.3407], ["H", 0.8333, 0.5, 0.3407], ["H", 0.0, 0.8333, 0.3407], ["H", 1.0, 0.3333, 0.3407], ["Ga", 0.9989, 0.5025, 0.9978], ["Ga", 0.1641, 0.829, 0.9971], ["Ga", 0.9987, 0.9974, 0.0045], ["Ga", 0.1663, 0.3349, 0.9993], ["Ga", 0.3273, 0.6627, 0.9996], ["Ga", 0.3263, 0.1641, 0.0009], ["Ga", 0.4958, 0.5016, 0.9988], ["Ga", 0.6636, 0.8331, 0.9993], ["Ga", 0.4934, 0.9991, 0.997], ["Ga", 0.6689, 0.3361, 0.0012], ["Ga", 0.8326, 0.6718, 0.9992], ["Ga", 0.8315, 0.1653, 0.0069], ["N", 0.1638, 0.6648, 0.0134], ["N", 0.3298, 0.998, 0.0127], ["N", 0.1644, 0.1694, 0.0149], ["N", 0.3312, 0.4997, 0.0139], ["N", 0.4963, 0.8339, 0.012], ["N", 0.4977, 0.3336, 0.0128], ["N", 0.6629, 0.6671, 0.013], ["N", 0.8275, 0.9971, 0.0151], ["N", 0.6619, 0.1632, 0.013], ["N", 0.8343, 0.5039, 0.0134], ["N", 0.0016, 0.8302, 0.0144], ["N", 0.9977, 0.3346, 0.013], ["Ga", 0.1664, 0.6669, 0.0547], ["Ga", 0.3323, 0.9988, 0.0545], ["Ga", 0.1674, 0.1681, 0.0559], ["Ga", 0.3337, 0.5004, 0.0551], ["Ga", 0.4993, 0.8335, 0.0543], ["Ga", 0.4994, 0.3339, 0.0548], ["Ga", 0.6662, 0.6663, 0.0548], ["Ga", 0.832, 0.998, 0.0567], ["Ga", 0.6638, 0.1656, 0.0557], ["Ga", 0.8346, 0.5014, 0.0548], ["Ga", 0.0009, 0.8314, 0.0554], ["Ga", 0.002, 0.3359, 0.0555], ["N", 0.0, 0.5, 0.0689], ["N", 0.1667, 0.8333, 0.0689], ["N", 0.0, 0.0, 0.0689], ["N", 0.1667, 0.3333, 0.0689], ["N", 0.3333, 0.6667, 0.0689], ["N", 0.3333, 0.1667, 0.0689], ["N", 0.5, 0.5, 0.0689], ["N", 0.6667, 0.8333, 0.0689], ["N", 0.5, 0.0, 0.0689], ["N", 0.6667, 0.3333, 0.0689], ["N", 0.8333, 0.6667, 0.0689], ["N", 0.8333, 0.1667, 0.0689], ["Ga", 0.0, 0.5, 0.1106], ["Ga", 0.1667, 0.8333, 0.1106], ["Ga", 0.0, 0.0, 0.1106], ["Ga", 0.1667, 0.3333, 0.1106], ["Ga", 0.3333, 0.6667, 0.1106], ["Ga", 0.3333, 0.1667, 0.1106], ["Ga", 0.5, 0.5, 0.1106], ["Ga", 0.6667, 0.8333, 0.1106], ["Ga", 0.5, 0.0, 0.1106], ["Ga", 0.6667, 0.3333, 0.1106], ["Ga", 0.8333, 0.6667, 0.1106], ["Ga", 0.8333, 0.1667, 0.1106], ["N", 0.1667, 0.6667, 0.1242], ["N", 0.3333, 1.0, 0.1242], ["N", 0.1667, 0.1667, 0.1242], ["N", 0.3333, 0.5, 0.1242], ["N", 0.5, 0.8333, 0.1242], ["N", 0.5, 0.3333, 0.1242], ["N", 0.6667, 0.6667, 0.1242], ["N", 0.8333, 1.0, 0.1242], ["N", 0.6667, 0.1667, 0.1242], ["N", 0.8333, 0.5, 0.1242], ["N", 0.0, 0.8333, 0.1242], ["N", 1.0, 0.3333, 0.1242], ["Ga", 0.1667, 0.6667, 0.1658], ["Ga", 0.3333, 1.0, 0.1658], ["Ga", 0.1667, 0.1667, 0.1658], ["Ga", 0.3333, 0.5, 0.1658], ["Ga", 0.5, 0.8333, 0.1658], ["Ga", 0.5, 0.3333, 0.1658], ["Ga", 0.6667, 0.6667, 0.1658], ["Ga", 0.8333, 1.0, 0.1658], ["Ga", 0.6667, 0.1667, 0.1658], ["Ga", 0.8333, 0.5, 0.1658], ["Ga", 0.0, 0.8333, 0.1658], ["Ga", 1.0, 0.3333, 0.1658], ["N", 0.0, 0.5, 0.1795], ["N", 0.1667, 0.8333, 0.1795], ["N", 0.0, 0.0, 0.1795], ["N", 0.1667, 0.3333, 0.1795], ["N", 0.3333, 0.6667, 0.1795], ["N", 0.3333, 0.1667, 0.1795], ["N", 0.5, 0.5, 0.1795], ["N", 0.6667, 0.8333, 0.1795], ["N", 0.5, 0.0, 0.1795], ["N", 0.6667, 0.3333, 0.1795], ["N", 0.8333, 0.6667, 0.1795], ["N", 0.8333, 0.1667, 0.1795], ["Ga", 0.0, 0.5, 0.2211], ["Ga", 0.1667, 0.8333, 0.2211], ["Ga", 0.0, 0.0, 0.2211], ["Ga", 0.1667, 0.3333, 0.2211], ["Ga", 0.3333, 0.6667, 0.2211], ["Ga", 0.3333, 0.1667, 0.2211], ["Ga", 0.5, 0.5, 0.2211], ["Ga", 0.6667, 0.8333, 0.2211], ["Ga", 0.5, 0.0, 0.2211], ["Ga", 0.6667, 0.3333, 0.2211], ["Ga", 0.8333, 0.6667, 0.2211], ["Ga", 0.8333, 0.1667, 0.2211], ["N", 0.1667, 0.6667, 0.2347], ["N", 0.3333, 1.0, 0.2347], ["N", 0.1667, 0.1667, 0.2347], ["N", 0.3333, 0.5, 0.2347], ["N", 0.5, 0.8333, 0.2347], ["N", 0.5, 0.3333, 0.2347], ["N", 0.6667, 0.6667, 0.2347], ["N", 0.8333, 1.0, 0.2347], ["N", 0.6667, 0.1667, 0.2347], ["N", 0.8333, 0.5, 0.2347], ["N", 0.0, 0.8333, 0.2347], ["N", 1.0, 0.3333, 0.2347], ["H", 0.3333, 1.0, 0.2565], ["H", 0.1667, 0.1667, 0.2565], ["H", 0.3333, 0.5, 0.2565], ["H", 0.5, 0.8333, 0.2565], ["H", 0.6667, 0.6667, 0.2565], ["H", 0.6667, 0.1667, 0.2565], ["H", 0.8333, 0.5, 0.2565], ["H", 0.0, 0.8333, 0.2565], ["H", 1.0, 0.3333, 0.2565], ["In", 0.1157, 0.1485, 0.9401], ["In", 0.1067, 0.7876, 0.7189], ["O", 0.4792, 0.1131, 0.7407], ["O", 0.824, 0.0068, 0.6844], ["O", 0.8064, 0.7726, 0.8978], ["O", 0.2798, 0.9542, 0.6955], ["O", 0.0353, 0.3499, 0.7779], ["Lu", 0.5672, 0.7516, 0.8049], ["O", 0.2074, 0.2848, 0.9055], ["O", 0.6318, 0.1441, 0.6882], ["In", 0.9993, 0.252, 0.8928], ["Lu", 0.3218, 0.4884, 0.9297], ["O", 0.3927, 0.7429, 0.8354], ["O", 0.0013, 0.5127, 0.9588], ["O", 0.0324, 0.3283, 0.7027], ["O", 0.811, 0.3349, 0.7469], ["O", 0.2617, 0.2995, 0.8367], ["O", 0.3873, 0.1987, 0.7929], ["O", 0.489, 0.4988, 0.639], ["Lu", 0.9582, 0.4945, 0.8632], ["O", 0.0955, 0.6266, 0.6901], ["In", 0.4635, 0.9762, 0.7092], ["O", 0.5712, 0.0568, 0.8775], ["O", 0.6674, 0.4496, 0.912], ["O", 0.9141, 0.0905, 0.9207], ["O", 0.8333, 0.8171, 0.7959], ["Lu", 0.3787, 0.9312, 0.855], ["O", 0.238, 0.845, 0.8929], ["O", 0.3784, 0.7018, 0.9082], ["Lu", 0.1722, 0.9737, 0.6584], ["In", 0.8385, 0.5282, 0.9395], ["O", 0.8171, 0.6747, 0.6345], ["O", 0.0103, 0.4957, 0.636], ["O", 0.3882, 0.5479, 0.7813], ["O", 0.9917, 0.8116, 0.6836], ["O", 0.4293, 0.1947, 0.9098], ["In", 0.0594, 0.2428, 0.7425], ["O", 0.9226, 0.7287, 0.7437], ["O", 0.6688, 0.8474, 0.9595], ["O", 0.6576, 0.439, 0.7929], ["Lu", 0.808, 0.6306, 0.8126], ["O", 0.5654, 0.4314, 0.7374], ["O", 0.5022, 0.0211, 0.6361], ["O", 0.1272, 0.7986, 0.6348], ["O", 0.8135, 0.4953, 0.7007], ["Lu", 0.291, 0.991, 0.9299], ["O", 0.6636, 0.8421, 0.6371], ["O", 0.7037, 0.9478, 0.825], ["In", 0.4414, 0.3944, 0.7731], ["O", 0.9133, 0.0303, 0.7421], ["O", 0.192, 0.9561, 0.7503], ["O", 0.3367, 0.1697, 0.6367], ["Lu", 0.5063, 0.6674, 0.6641], ["O", 0.1006, 0.9745, 0.9166], ["O", 0.3236, 0.6506, 0.9603], ["Lu", 0.2101, 0.6762, 0.8001], ["O", 0.9853, 0.9918, 0.967], ["Lu", 0.8419, 0.8377, 0.6603], ["In", 0.0074, 0.1779, 0.6667], ["In", 0.896, 0.9726, 0.829], ["O", 0.8547, 0.1711, 0.6364], ["O", 0.0106, 0.0097, 0.6372], ["In", 0.6267, 0.2573, 0.8919], ["O", 0.3549, 0.1112, 0.8532], ["O", 0.5774, 0.3692, 0.8606], ["O", 0.2466, 0.8815, 0.8127], ["In", 0.7264, 0.893, 0.7213], ["Lu", 0.3394, 0.3388, 0.6674], ["O", 0.34, 0.5137, 0.6886], ["Lu", 0.9218, 0.5956, 0.6596], ["Lu", 0.6622, 0.5893, 0.8752], ["O", 0.169, 0.3394, 0.9605], ["O", 0.8283, 0.6872, 0.9603], ["Lu", 0.3533, 0.2847, 0.8751], ["O", 0.4775, 0.4917, 0.9588], ["O", 0.2574, 0.2708, 0.7458], ["In", 0.4966, 0.8325, 0.9404], ["In", 0.8457, 0.8723, 0.9359], ["O", 0.185, 0.6394, 0.7457], ["Lu", 0.4044, 0.0046, 0.7816], ["In", 0.3167, 0.5878, 0.8664], ["In", 0.3971, 0.6702, 0.7443], ["O", 0.9875, 0.6049, 0.7981], ["O", 0.4229, 0.8206, 0.7761], ["In", 0.1044, 0.3126, 0.8171], ["O", 0.3457, 0.6706, 0.6381], ["O", 0.6804, 0.3422, 0.9623], ["In", 0.5606, 0.2762, 0.8222], ["O", 0.8683, 0.6247, 0.8551], ["O", 0.6302, 0.6418, 0.8328], ["Lu", 0.0153, 0.8174, 0.8846], ["O", 0.4599, 0.2647, 0.6909], ["O", 0.1795, 0.8172, 0.9582], ["O", 0.7998, 0.3358, 0.8285], ["O", 0.134, 0.482, 0.8951], ["Lu", 0.6784, 0.0286, 0.6568], ["O", 0.0425, 0.9403, 0.8475], ["O", 0.1653, 0.1465, 0.687], ["Lu", 0.1606, 0.6577, 0.9273], ["In", 0.7305, 0.6157, 0.7252], ["Lu", 0.9934, 0.4777, 0.7233], ["In", 0.294, 0.1339, 0.722], ["Lu", 0.6437, 0.305, 0.7199], ["O", 0.8325, 0.3003, 0.8844], ["In", 0.5338, 0.2103, 0.6545], ["O", 0.619, 0.7386, 0.7513], ["O", 0.5144, 0.8264, 0.7044], ["O", 0.5474, 0.0818, 0.817], ["Lu", 0.7281, 0.1279, 0.8453], ["Lu", 0.9925, 0.9263, 0.7664], ["O", 0.9772, 0.6143, 0.9042], ["In", 0.2137, 0.0843, 0.822], ["O", 0.1345, 0.5077, 0.8353], ["O", 0.481, 0.996, 0.957], ["O", 0.4383, 0.5102, 0.8864], ["O", 0.0595, 0.1003, 0.7977], ["In", 0.8644, 0.3965, 0.7875], ["O", 0.6876, 0.7158, 0.6928], ["O", 0.9524, 0.1802, 0.8487], ["O", 0.1682, 0.3383, 0.6405], ["In", 0.5063, 0.3322, 0.9443], ["O", 0.7025, 0.3691, 0.6362], ["O", 0.3139, 0.1618, 0.9613], ["Lu", 0.1769, 0.5268, 0.663]]}, "structure_after_r2scan": {"lattice_angstrom": [[9.567, 5.524, 0.0], [-9.567, 5.524, 0.0], [0.0, 0.0, 46.982]], "sites_fractional": [["Ga", 0.0044, 0.5034, 0.5972], ["Ga", 0.1648, 0.8303, 0.5962], ["Ga", 0.0031, 0.0045, 0.5964], ["Ga", 0.1687, 0.3379, 0.5995], ["Ga", 0.335, 0.6711, 0.5984], ["Ga", 0.3365, 0.1711, 0.5966], ["Ga", 0.5016, 0.5018, 0.5994], ["Ga", 0.6656, 0.836, 0.5958], ["Ga", 0.499, 0.0058, 0.5964], ["Ga", 0.6781, 0.3445, 0.5977], ["Ga", 0.8337, 0.6706, 0.5947], ["Ga", 0.8393, 0.1726, 0.5974], ["N", 0.1701, 0.667, 0.5829], ["N", 0.3321, 0.0027, 0.5832], ["N", 0.17, 0.1734, 0.5842], ["N", 0.3348, 0.5022, 0.5849], ["N", 0.4995, 0.8381, 0.5837], ["N", 0.5056, 0.3379, 0.5844], ["N", 0.6631, 0.6679, 0.5832], ["N", 0.8348, 0.003, 0.5835], ["N", 0.6716, 0.1728, 0.584], ["N", 0.8406, 0.5065, 0.5827], ["N", 0.0008, 0.8382, 0.5824], ["N", 0.0047, 0.3365, 0.5839], ["Ga", 0.1673, 0.6664, 0.5419], ["Ga", 0.333, 0.0002, 0.5419], ["Ga", 0.1672, 0.1682, 0.5423], ["Ga", 0.3333, 0.5001, 0.543], ["Ga", 0.4992, 0.8335, 0.5421], ["Ga", 0.5012, 0.3346, 0.5425], ["Ga", 0.6653, 0.6661, 0.5419], ["Ga", 0.8336, 0.0005, 0.542], ["Ga", 0.6676, 0.1678, 0.5424], ["Ga", 0.8345, 0.5005, 0.5416], ["Ga", 0.0003, 0.8342, 0.5415], ["Ga", 0.0012, 0.3339, 0.5423], ["N", 0.0, 0.5, 0.5283], ["N", 0.1667, 0.8333, 0.5283], ["N", 0.0, 0.0, 0.5283], ["N", 0.1667, 0.3333, 0.5283], ["N", 0.3333, 0.6667, 0.5283], ["N", 0.3333, 0.1667, 0.5283], ["N", 0.5, 0.5, 0.5283], ["N", 0.6667, 0.8333, 0.5283], ["N", 0.5, 0.0, 0.5283], ["N", 0.6667, 0.3333, 0.5283], ["N", 0.8333, 0.6667, 0.5283], ["N", 0.8333, 0.1667, 0.5283], ["Ga", 0.0, 0.5, 0.4866], ["Ga", 0.1667, 0.8333, 0.4866], ["Ga", 0.0, 0.0, 0.4866], ["Ga", 0.1667, 0.3333, 0.4866], ["Ga", 0.3333, 0.6667, 0.4866], ["Ga", 0.3333, 0.1667, 0.4866], ["Ga", 0.5, 0.5, 0.4866], ["Ga", 0.6667, 0.8333, 0.4866], ["Ga", 0.5, 0.0, 0.4866], ["Ga", 0.6667, 0.3333, 0.4866], ["Ga", 0.8333, 0.6667, 0.4866], ["Ga", 0.8333, 0.1667, 0.4866], ["N", 0.1667, 0.6667, 0.473], ["N", 0.3333, 1.0, 0.473], ["N", 0.1667, 0.1667, 0.473], ["N", 0.3333, 0.5, 0.473], ["N", 0.5, 0.8333, 0.473], ["N", 0.5, 0.3333, 0.473], ["N", 0.6667, 0.6667, 0.473], ["N", 0.8333, 1.0, 0.473], ["N", 0.6667, 0.1667, 0.473], ["N", 0.8333, 0.5, 0.473], ["N", 0.0, 0.8333, 0.473], ["N", 1.0, 0.3333, 0.473], ["Ga", 0.1667, 0.6667, 0.4314], ["Ga", 0.3333, 1.0, 0.4314], ["Ga", 0.1667, 0.1667, 0.4314], ["Ga", 0.3333, 0.5, 0.4314], ["Ga", 0.5, 0.8333, 0.4314], ["Ga", 0.5, 0.3333, 0.4314], ["Ga", 0.6667, 0.6667, 0.4314], ["Ga", 0.8333, 1.0, 0.4314], ["Ga", 0.6667, 0.1667, 0.4314], ["Ga", 0.8333, 0.5, 0.4314], ["Ga", 0.0, 0.8333, 0.4314], ["Ga", 1.0, 0.3333, 0.4314], ["N", 0.0, 0.5, 0.4177], ["N", 0.1667, 0.8333, 0.4177], ["N", 0.0, 0.0, 0.4177], ["N", 0.1667, 0.3333, 0.4177], ["N", 0.3333, 0.6667, 0.4177], ["N", 0.3333, 0.1667, 0.4177], ["N", 0.5, 0.5, 0.4177], ["N", 0.6667, 0.8333, 0.4177], ["N", 0.5, 0.0, 0.4177], ["N", 0.6667, 0.3333, 0.4177], ["N", 0.8333, 0.6667, 0.4177], ["N", 0.8333, 0.1667, 0.4177], ["Ga", 0.0, 0.5, 0.3761], ["Ga", 0.1667, 0.8333, 0.3761], ["Ga", 0.0, 0.0, 0.3761], ["Ga", 0.1667, 0.3333, 0.3761], ["Ga", 0.3333, 0.6667, 0.3761], ["Ga", 0.3333, 0.1667, 0.3761], ["Ga", 0.5, 0.5, 0.3761], ["Ga", 0.6667, 0.8333, 0.3761], ["Ga", 0.5, 0.0, 0.3761], ["Ga", 0.6667, 0.3333, 0.3761], ["Ga", 0.8333, 0.6667, 0.3761], ["Ga", 0.8333, 0.1667, 0.3761], ["N", 0.1667, 0.6667, 0.3625], ["N", 0.3333, 1.0, 0.3625], ["N", 0.1667, 0.1667, 0.3625], ["N", 0.3333, 0.5, 0.3625], ["N", 0.5, 0.8333, 0.3625], ["N", 0.5, 0.3333, 0.3625], ["N", 0.6667, 0.6667, 0.3625], ["N", 0.8333, 1.0, 0.3625], ["N", 0.6667, 0.1667, 0.3625], ["N", 0.8333, 0.5, 0.3625], ["N", 0.0, 0.8333, 0.3625], ["N", 1.0, 0.3333, 0.3625], ["H", 0.3333, 1.0, 0.3407], ["H", 0.1667, 0.1667, 0.3407], ["H", 0.3333, 0.5, 0.3407], ["H", 0.5, 0.8333, 0.3407], ["H", 0.6667, 0.6667, 0.3407], ["H", 0.6667, 0.1667, 0.3407], ["H", 0.8333, 0.5, 0.3407], ["H", 0.0, 0.8333, 0.3407], ["H", 1.0, 0.3333, 0.3407], ["Ga", 0.0001, 0.4996, 0.9983], ["Ga", 0.1643, 0.8252, 0.9975], ["Ga", 0.9986, 0.9938, 0.0045], ["Ga", 0.1666, 0.3313, 0.9992], ["Ga", 0.328, 0.6591, 0.9994], ["Ga", 0.3264, 0.1603, 0.0011], ["Ga", 0.4969, 0.4982, 0.9989], ["Ga", 0.664, 0.83, 0.9992], ["Ga", 0.4937, 0.995, 0.997], ["Ga", 0.6694, 0.3325, 0.0016], ["Ga", 0.8334, 0.6685, 0.9991], ["Ga", 0.8319, 0.1634, 0.0066], ["N", 0.1653, 0.6619, 0.0136], ["N", 0.3305, 0.9947, 0.0129], ["N", 0.1644, 0.1661, 0.0149], ["N", 0.3319, 0.4963, 0.0138], ["N", 0.4968, 0.8305, 0.0121], ["N", 0.498, 0.3304, 0.013], ["N", 0.6638, 0.6645, 0.013], ["N", 0.8281, 0.9951, 0.0148], ["N", 0.6619, 0.1596, 0.0133], ["N", 0.8349, 0.501, 0.0135], ["N", 0.0017, 0.8266, 0.0147], ["N", 0.9989, 0.3319, 0.0132], ["Ga", 0.1667, 0.6666, 0.0547], ["Ga", 0.3324, 0.9983, 0.0545], ["Ga", 0.1674, 0.1678, 0.0558], ["Ga", 0.3337, 0.5001, 0.055], ["Ga", 0.4992, 0.833, 0.0542], ["Ga", 0.4993, 0.3336, 0.0549], ["Ga", 0.6663, 0.666, 0.0547], ["Ga", 0.8319, 0.9978, 0.0565], ["Ga", 0.6638, 0.1651, 0.0557], ["Ga", 0.8347, 0.5014, 0.0549], ["Ga", 0.0009, 0.8308, 0.0555], ["Ga", 0.002, 0.3356, 0.0554], ["N", 0.0, 0.5, 0.0689], ["N", 0.1667, 0.8333, 0.0689], ["N", 0.0, 0.0, 0.0689], ["N", 0.1667, 0.3333, 0.0689], ["N", 0.3333, 0.6667, 0.0689], ["N", 0.3333, 0.1667, 0.0689], ["N", 0.5, 0.5, 0.0689], ["N", 0.6667, 0.8333, 0.0689], ["N", 0.5, 0.0, 0.0689], ["N", 0.6667, 0.3333, 0.0689], ["N", 0.8333, 0.6667, 0.0689], ["N", 0.8333, 0.1667, 0.0689], ["Ga", 0.0, 0.5, 0.1106], ["Ga", 0.1667, 0.8333, 0.1106], ["Ga", 0.0, 0.0, 0.1106], ["Ga", 0.1667, 0.3333, 0.1106], ["Ga", 0.3333, 0.6667, 0.1106], ["Ga", 0.3333, 0.1667, 0.1106], ["Ga", 0.5, 0.5, 0.1106], ["Ga", 0.6667, 0.8333, 0.1106], ["Ga", 0.5, 0.0, 0.1106], ["Ga", 0.6667, 0.3333, 0.1106], ["Ga", 0.8333, 0.6667, 0.1106], ["Ga", 0.8333, 0.1667, 0.1106], ["N", 0.1667, 0.6667, 0.1242], ["N", 0.3333, 1.0, 0.1242], ["N", 0.1667, 0.1667, 0.1242], ["N", 0.3333, 0.5, 0.1242], ["N", 0.5, 0.8333, 0.1242], ["N", 0.5, 0.3333, 0.1242], ["N", 0.6667, 0.6667, 0.1242], ["N", 0.8333, 1.0, 0.1242], ["N", 0.6667, 0.1667, 0.1242], ["N", 0.8333, 0.5, 0.1242], ["N", 0.0, 0.8333, 0.1242], ["N", 1.0, 0.3333, 0.1242], ["Ga", 0.1667, 0.6667, 0.1658], ["Ga", 0.3333, 1.0, 0.1658], ["Ga", 0.1667, 0.1667, 0.1658], ["Ga", 0.3333, 0.5, 0.1658], ["Ga", 0.5, 0.8333, 0.1658], ["Ga", 0.5, 0.3333, 0.1658], ["Ga", 0.6667, 0.6667, 0.1658], ["Ga", 0.8333, 1.0, 0.1658], ["Ga", 0.6667, 0.1667, 0.1658], ["Ga", 0.8333, 0.5, 0.1658], ["Ga", 0.0, 0.8333, 0.1658], ["Ga", 1.0, 0.3333, 0.1658], ["N", 0.0, 0.5, 0.1795], ["N", 0.1667, 0.8333, 0.1795], ["N", 0.0, 0.0, 0.1795], ["N", 0.1667, 0.3333, 0.1795], ["N", 0.3333, 0.6667, 0.1795], ["N", 0.3333, 0.1667, 0.1795], ["N", 0.5, 0.5, 0.1795], ["N", 0.6667, 0.8333, 0.1795], ["N", 0.5, 0.0, 0.1795], ["N", 0.6667, 0.3333, 0.1795], ["N", 0.8333, 0.6667, 0.1795], ["N", 0.8333, 0.1667, 0.1795], ["Ga", 0.0, 0.5, 0.2211], ["Ga", 0.1667, 0.8333, 0.2211], ["Ga", 0.0, 0.0, 0.2211], ["Ga", 0.1667, 0.3333, 0.2211], ["Ga", 0.3333, 0.6667, 0.2211], ["Ga", 0.3333, 0.1667, 0.2211], ["Ga", 0.5, 0.5, 0.2211], ["Ga", 0.6667, 0.8333, 0.2211], ["Ga", 0.5, 0.0, 0.2211], ["Ga", 0.6667, 0.3333, 0.2211], ["Ga", 0.8333, 0.6667, 0.2211], ["Ga", 0.8333, 0.1667, 0.2211], ["N", 0.1667, 0.6667, 0.2347], ["N", 0.3333, 1.0, 0.2347], ["N", 0.1667, 0.1667, 0.2347], ["N", 0.3333, 0.5, 0.2347], ["N", 0.5, 0.8333, 0.2347], ["N", 0.5, 0.3333, 0.2347], ["N", 0.6667, 0.6667, 0.2347], ["N", 0.8333, 1.0, 0.2347], ["N", 0.6667, 0.1667, 0.2347], ["N", 0.8333, 0.5, 0.2347], ["N", 0.0, 0.8333, 0.2347], ["N", 1.0, 0.3333, 0.2347], ["H", 0.3333, 1.0, 0.2565], ["H", 0.1667, 0.1667, 0.2565], ["H", 0.3333, 0.5, 0.2565], ["H", 0.5, 0.8333, 0.2565], ["H", 0.6667, 0.6667, 0.2565], ["H", 0.6667, 0.1667, 0.2565], ["H", 0.8333, 0.5, 0.2565], ["H", 0.0, 0.8333, 0.2565], ["H", 1.0, 0.3333, 0.2565], ["In", 0.1159, 0.1365, 0.9407], ["In", 0.082, 0.7902, 0.7161], ["O", 0.4704, 0.0872, 0.7413], ["O", 0.8289, 0.0045, 0.6835], ["O", 0.808, 0.7611, 0.8977], ["O", 0.2718, 0.9529, 0.6952], ["O", 0.0181, 0.3112, 0.7812], ["Lu", 0.5666, 0.7305, 0.8086], ["O", 0.2086, 0.2706, 0.9058], ["O", 0.6243, 0.142, 0.6886], ["In", 0.0021, 0.2399, 0.8942], ["Lu", 0.3248, 0.4778, 0.9298], ["O", 0.3924, 0.7244, 0.8368], ["O", 0.003, 0.5037, 0.9594], ["O", 0.0283, 0.3259, 0.7037], ["O", 0.8096, 0.3203, 0.748], ["O", 0.2693, 0.2773, 0.8348], ["O", 0.3898, 0.1697, 0.793], ["O", 0.4867, 0.4964, 0.6388], ["Lu", 0.957, 0.4751, 0.8637], ["O", 0.087, 0.6248, 0.6926], ["In", 0.4513, 0.9631, 0.7071], ["O", 0.5696, 0.0369, 0.8798], ["O", 0.6689, 0.4365, 0.9129], ["O", 0.9123, 0.0779, 0.9219], ["O", 0.8146, 0.7939, 0.7972], ["Lu", 0.3798, 0.9093, 0.8566], ["O", 0.239, 0.8311, 0.8942], ["O", 0.3828, 0.6898, 0.9077], ["Lu", 0.1732, 0.9768, 0.6574], ["In", 0.8396, 0.5169, 0.9401], ["O", 0.8185, 0.67, 0.6332], ["O", 0.0084, 0.499, 0.6364], ["O", 0.3989, 0.5281, 0.7859], ["O", 0.9843, 0.806, 0.6804], ["O", 0.4299, 0.181, 0.9105], ["In", 0.052, 0.2334, 0.7426], ["O", 0.9026, 0.7141, 0.7429], ["O", 0.6687, 0.8396, 0.9594], ["O", 0.6572, 0.4118, 0.7949], ["Lu", 0.806, 0.6099, 0.8129], ["O", 0.5557, 0.4124, 0.7403], ["O", 0.5059, 0.028, 0.6356], ["O", 0.1451, 0.8112, 0.6339], ["O", 0.7987, 0.4802, 0.7018], ["Lu", 0.2904, 0.9798, 0.9305], ["O", 0.6604, 0.8404, 0.6358], ["O", 0.7021, 0.9184, 0.8321], ["In", 0.4379, 0.3677, 0.7771], ["O", 0.8942, 0.0222, 0.7428], ["O", 0.1646, 0.947, 0.7481], ["O", 0.3389, 0.1744, 0.6367], ["Lu", 0.5043, 0.6692, 0.6633], ["O", 0.1015, 0.9642, 0.9162], ["O", 0.3272, 0.644, 0.9601], ["Lu", 0.2058, 0.6499, 0.8002], ["O", 0.9877, 0.9776, 0.9671], ["Lu", 0.8393, 0.8364, 0.6577], ["In", 0.0062, 0.1788, 0.6666], ["In", 0.8972, 0.9494, 0.832], ["O", 0.8521, 0.1702, 0.6368], ["O", 0.0123, 0.0122, 0.6363], ["In", 0.6284, 0.2403, 0.894], ["O", 0.3593, 0.0913, 0.8526], ["O", 0.5776, 0.3484, 0.8624], ["O", 0.2533, 0.8623, 0.8124], ["In", 0.7189, 0.8845, 0.7187], ["Lu", 0.3382, 0.3402, 0.6681], ["O", 0.3403, 0.5176, 0.6893], ["Lu", 0.8948, 0.5713, 0.6602], ["Lu", 0.6628, 0.5705, 0.8763], ["O", 0.169, 0.3299, 0.9604], ["O", 0.8285, 0.6775, 0.9603], ["Lu", 0.3512, 0.2637, 0.8749], ["O", 0.4792, 0.4826, 0.9591], ["O", 0.2522, 0.2655, 0.7479], ["In", 0.4984, 0.8262, 0.9395], ["In", 0.8451, 0.8616, 0.9358], ["O", 0.1813, 0.5841, 0.7511], ["Lu", 0.4205, 0.9828, 0.7829], ["In", 0.3164, 0.567, 0.8671], ["In", 0.3868, 0.6242, 0.7476], ["O", 0.9848, 0.5821, 0.798], ["O", 0.4242, 0.7933, 0.7764], ["In", 0.1045, 0.2864, 0.8182], ["O", 0.3399, 0.6681, 0.6379], ["O", 0.68, 0.3314, 0.963], ["In", 0.5588, 0.2506, 0.8245], ["O", 0.8674, 0.606, 0.8556], ["O", 0.6242, 0.6116, 0.8341], ["Lu", 0.015, 0.7991, 0.8854], ["O", 0.4561, 0.2627, 0.6922], ["O", 0.1799, 0.8074, 0.9589], ["O", 0.8031, 0.3158, 0.831], ["O", 0.1363, 0.4694, 0.8962], ["Lu", 0.6728, 0.0239, 0.6578], ["O", 0.0462, 0.9119, 0.8471], ["O", 0.1626, 0.1482, 0.6874], ["Lu", 0.1636, 0.6466, 0.9276], ["In", 0.7077, 0.5984, 0.7245], ["Lu", 0.9913, 0.4732, 0.7254], ["In", 0.2876, 0.1297, 0.7228], ["Lu", 0.6376, 0.2896, 0.7225], ["O", 0.8335, 0.2831, 0.8864], ["In", 0.534, 0.2131, 0.6555], ["O", 0.6077, 0.7154, 0.7459], ["O", 0.5349, 0.8473, 0.6947], ["O", 0.5591, 0.0619, 0.8183], ["Lu", 0.7308, 0.1072, 0.8484], ["Lu", 0.9676, 0.9106, 0.7661], ["O", 0.9777, 0.5989, 0.9047], ["In", 0.2142, 0.0521, 0.8206], ["O", 0.1357, 0.4857, 0.8363], ["O", 0.4813, 0.9878, 0.9571], ["O", 0.438, 0.4904, 0.887], ["O", 0.0534, 0.0713, 0.7996], ["In", 0.8594, 0.3694, 0.7895], ["O", 0.687, 0.7077, 0.6903], ["O", 0.9575, 0.1601, 0.8509], ["O", 0.1674, 0.3421, 0.6409], ["In", 0.5066, 0.3222, 0.9445], ["O", 0.7039, 0.3726, 0.6369], ["O", 0.3142, 0.1532, 0.9617], ["Lu", 0.1736, 0.5304, 0.6639]]}, "definitions": "The barrier for holes is the channel's valence edge less the insulator's, and that for electrons is the insulator's conduction edge less the channel's. By our own rule, the glass's valence edge passes over one filled level for every 20 anions, which in oxides usually puts it 0.2 to 0.7 eV under the highest, and with nitrogen can put it further. Its conduction edge passes over up to as many empty levels that are spread over fewer than ten atoms.", "run_times": ["r²SCAN and HSE06 on the channel's crystal (4 atoms): 11 s on 16 vCPUs (Intel Xeon).", "melt, quench and vibrations of the glass with PET-MAD, 6 runs (110 atoms): 2,014 to 2,132 s each on 4 vCPUs (AMD EPYC).", "r²SCAN relaxation of the glass in the DFT code, 6 runs (110 atoms): 348 to 1,799 s each on 16 vCPUs (Intel Xeon).", "levels of the glass in the DFT code, once with HSE06 and twice with dielectric-dependent PBE0, 6 runs (110 atoms): 777 to 2,196 s each on 16 vCPUs (Intel Xeon).", "melt and quench of the insulator on the channel with PET-MAD, 10 runs (292 atoms): 897 to 1,682 s each on 16 vCPUs (AMD EPYC, Intel Xeon).", "r²SCAN relaxation of the stack in the DFT code, 10 runs (382 atoms): 546 to 1,204 s each on 16 vCPUs (Intel Xeon)."]}